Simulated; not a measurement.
{"material": "amorphous SiO₂/largely crystalline HfO₂ with an oxide layer of 75% Zr and 25% Pb", "family": "dipole layers between amorphous silica and largely crystalline hafnia", "design": {"dopant": "Zr", "codopant": "Pb", "share": 25}, "added_cations_1e14_per_cm2": {"Pb": 1.81, "Zr": 5.44}, "method": "Learned potentials made this structure. NEP89 quenched the two films, and PET-MAD relaxed them, and then, with every mass set to 25 u, melted the middle of the stack at 5000 K, held it at 3200 K for 4.5 ps, cooled it to 1400 K in 9 ps and then to 100 K, and relaxed it. r²SCAN at 500 eV (PAW, Γ point, dipole correction) then relaxed it for up to 12 steps, towards 0.12 eV/Å. Atoms tagged 0 stayed where the potentials put them, and those tagged 2 moved as one body. The undoped stacks' and crystalline oxides' values were calculated beforehand in the DFT code, with the same PAW files. A threshold shift is the vacuum step of a blank, which is the same stack with a layer of HfO₂, less this stack's.", "check_against_measurements": "This method missed its check: for six elements, differences between mean shifts were 0.32 V off, where 0.25 was allowed and predicting no change gives 0.44. That supports a large change's direction, and not its size. The other quantities are unchecked. No measured shift was compared for Pb. No measured shift was compared for Zr.", "limits": "There is no silicon channel, gate metal or fixed charge, and the layer was put at the interface by hand. The potentials have no explicit long-range electrostatics. PET-MAD's energies favour large dipoles more than r²SCAN's do, so it probably exaggerates differences between layers. The slab's free faces can set its gap. The melt's height is fixed by an assumed volume for each oxide, which the added thickness mostly repeats.", "note": "This is one small glass. Its step scatters from glass to glass by 0.6 to 1.2 V, depending on the layer, so only the mean of many is a prediction. A state's shares are as the DFT code divides it among the atoms, and another division would give other shares.", "zero_of_the_shifts": "The blank only adds HfO₂ to HfO₂, which should shift nothing, yet its vacuum step lies 0.26 ± 0.05 V from that of the stack with no layer, for an unknown cause. So the zero of these shifts is unsure by about that much, and those from the blank were mostly more negative than the measured ones. This layer's mean shift is negative from the blank and positive from the stack with no layer, so the calculation doesn't show which way it moves a threshold.", "threshold_shift_of_all_cells_V": {"mean": -0.246, "standard_error": 0.059, "cells": 128, "mean_from_the_stack_with_no_layer": 0.019}, "r2SCAN": {"vacuum_step_hafnia_less_silica_eV": -0.804, "slab_gap_eV": 3.979, "highest_filled_state_shares": {"Si": 0.0, "O": 0.96, "Hf": 0.04, "Zr": 0.0, "Pb": 0.0}, "lowest_empty_state_shares": {"Si": 0.02, "O": 0.36, "Hf": 0.09, "Zr": 0.46, "Pb": 0.07}, "threshold_shift_V": -1.218, "largest_force_left_eV_per_angstrom": 0.109, "dopants": {"Pb": {"effective_coordination_number": 2.73, "oxygen_bond_angstrom": 2.314, "share_of_its_oxygens_on_Si": 0.75, "share_of_its_oxygens_on_Hf": 0.0}, "Zr": {"effective_coordination_number": 5.25, "oxygen_bond_angstrom": 2.085, "share_of_its_oxygens_on_Si": 0.35, "share_of_its_oxygens_on_Hf": 0.48}}, "Si_O_Si_bridges": 42, "oxygens_on_one_Si": 12, "O_O_bonds": 0}, "structure_from_the_learned_potentials": {"cell_angstrom": [10.5, 10.5, 29.0], "elements": "Si O Si O Si O Si Si O O O Si O Si O O O Si O O O O Si O Si O O O O Si O O O O O O Si Si Si Si Si O O O O O Si O O O O O O O O O Si O O O Si Si O O O Si O Si O O Si Si O O Hf Hf O O Hf O Hf O O O O Hf Hf O Hf O Hf O O Hf O O O O O Hf O Hf O O O O Hf O O O O Hf O O Hf O O Hf Hf O O Hf O Hf Hf O Hf O O O Hf O O O Hf O O O O O O Hf Hf O O Zr O O O O Pb Zr O O Pb Zr O O O Zr O O O O Zr Zr", "tags": "0101000011111101111111011001100100101110100001111000001000010100110100101212211221211221122211122111212111112212111122111222121212212212221212221111111111111111111111", "positions_angstrom": [[3.743, 9.258, 7.114], [9.871, 6.338, 11.579], [0.996, 9.025, 6.272], [2.784, 3.406, 10.004], [5.669, 6.847, 7.28], [3.729, 0.395, 7.327], [1.188, 6.043, 5.953], [9.689, 3.949, 5.721], [5.426, 9.548, 13.101], [7.95, 9.196, 12.323], [9.428, 1.861, 12.855], [8.713, 1.193, 9.182], [0.706, 7.571, 9.883], [1.544, 4.196, 10.751], [6.398, 7.084, 8.705], [6.444, 9.737, 10.142], [5.392, 3.088, 10.827], [5.821, 6.344, 10.054], [0.348, 4.489, 9.673], [9.0, 10.381, 10.072], [4.65, 5.223, 9.696], [9.936, 4.252, 13.937], [3.985, 4.706, 6.074], [3.613, 2.761, 13.583], [6.204, 4.249, 11.705], [5.349, 4.508, 5.148], [6.988, 3.467, 6.982], [0.92, 3.194, 11.869], [2.877, 8.443, 12.163], [10.188, 5.199, 8.387], [9.614, 4.097, 7.349], [7.508, 10.267, 14.695], [8.946, 6.193, 8.671], [3.477, 3.138, 6.313], [0.482, 8.976, 12.425], [4.702, 2.614, 8.394], [8.127, 2.145, 11.962], [7.886, 9.365, 10.695], [4.35, 3.629, 9.654], [4.295, 1.884, 7.01], [0.046, 2.991, 13.223], [2.595, 9.152, 5.964], [4.532, 5.652, 7.324], [8.241, 4.316, 5.016], [0.747, 9.041, 7.883], [8.525, 2.313, 10.379], [1.808, 9.678, 11.923], [8.383, 7.959, 10.18], [5.337, 6.741, 14.668], [8.18, 1.117, 5.978], [0.695, 7.567, 5.606], [9.844, 1.242, 7.987], [0.072, 10.287, 5.784], [0.232, 5.026, 5.135], [1.842, 9.911, 10.293], [2.716, 5.594, 5.549], [6.854, 4.629, 5.83], [5.634, 1.477, 6.197], [7.288, 1.22, 8.388], [6.65, 8.483, 16.746], [9.772, 1.103, 6.336], [6.965, 10.107, 13.228], [5.046, 8.304, 6.777], [3.22, 8.6, 8.507], [6.931, 5.354, 10.744], [9.609, 6.985, 10.099], [6.85, 6.189, 6.34], [1.66, 8.736, 9.163], [0.929, 5.877, 7.564], [10.278, 2.436, 5.537], [2.601, 1.557, 13.881], [7.044, 1.832, 6.892], [2.9, 1.027, 15.398], [3.041, 3.063, 21.971], [5.439, 2.556, 17.059], [1.793, 6.555, 23.558], [5.896, 4.81, 23.981], [3.478, 9.625, 18.303], [5.037, 10.088, 19.482], [0.646, 4.806, 23.984], [1.793, 3.058, 23.558], [4.166, 1.27, 20.302], [8.291, 3.057, 21.972], [9.591, 1.211, 20.339], [5.556, 0.457, 17.624], [9.704, 8.306, 22.453], [7.043, 3.058, 23.558], [7.632, 5.586, 16.354], [3.273, 2.969, 19.684], [0.648, 8.306, 23.978], [4.455, 8.31, 22.453], [5.57, 10.059, 22.168], [1.322, 2.807, 19.353], [3.705, 6.646, 19.326], [2.069, 5.52, 11.45], [0.648, 1.308, 23.981], [8.29, 6.561, 21.971], [0.945, 8.487, 17.262], [6.937, 4.862, 20.589], [2.337, 9.883, 16.796], [3.089, 4.811, 23.93], [7.273, 6.693, 20.006], [0.319, 6.554, 22.168], [5.202, 4.982, 12.706], [6.8, 0.948, 20.04], [8.878, 6.18, 18.918], [8.334, 10.098, 19.892], [9.584, 8.436, 20.195], [0.321, 3.058, 22.167], [3.039, 10.057, 21.97], [3.628, 6.624, 17.251], [9.706, 4.806, 22.454], [3.355, 2.671, 17.618], [8.832, 0.149, 17.979], [7.274, 10.475, 16.654], [1.113, 2.237, 14.273], [8.34, 1.311, 23.929], [1.792, 10.056, 23.555], [0.136, 7.394, 18.713], [5.789, 6.43, 18.704], [4.386, 8.268, 20.327], [9.706, 1.308, 22.454], [5.897, 1.308, 23.983], [7.041, 6.559, 23.556], [7.196, 2.988, 20.084], [3.09, 8.308, 23.928], [10.254, 1.886, 18.549], [3.089, 1.31, 23.923], [6.821, 8.788, 19.709], [8.337, 4.809, 23.926], [4.455, 4.809, 22.454], [8.686, 3.323, 18.79], [8.34, 8.308, 23.93], [8.289, 10.06, 21.972], [1.773, 2.752, 16.362], [5.569, 3.058, 22.169], [3.04, 6.558, 21.971], [5.898, 8.311, 23.98], [3.896, 4.814, 20.199], [0.317, 10.057, 22.168], [6.962, 1.03, 12.321], [4.457, 1.308, 22.452], [7.043, 10.058, 23.559], [5.569, 6.56, 22.166], [0.222, 6.018, 17.111], [1.21, 7.003, 12.556], [1.717, 6.728, 19.478], [5.162, 4.187, 15.891], [10.401, 3.225, 16.894], [2.723, 8.557, 15.364], [8.713, 6.046, 13.714], [5.879, 6.714, 16.633], [2.933, 6.402, 13.833], [7.438, 3.53, 12.458], [4.875, 0.401, 10.916], [9.123, 4.82, 17.334], [1.061, 0.939, 17.294], [0.375, 6.818, 14.362], [5.622, 3.196, 18.864], [4.571, 7.619, 13.04], [5.284, 7.33, 11.204], [2.312, 4.558, 15.613], [2.395, 0.5, 12.676], [7.173, 1.982, 16.375], [4.034, 4.649, 14.364], [1.879, 6.782, 15.844]]}, "structure_after_r2SCAN": {"cell_angstrom": [10.5, 10.5, 29.0], "elements": "Si O Si O Si O Si Si O O O Si O Si O O O Si O O O O Si O Si O O O O Si O O O O O O Si Si Si Si Si O O O O O Si O O O O O O O O O Si O O O Si Si O O O Si O Si O O Si Si O O Hf Hf O O Hf O Hf O O O O Hf Hf O Hf O Hf O O Hf O O O O O Hf O Hf O O O O Hf O O O O Hf O O Hf O O Hf Hf O O Hf O Hf Hf O Hf O O O Hf O O O Hf O O O O O O Hf Hf O O Zr O O O O Pb Zr O O Pb Zr O O O Zr O O O O Zr Zr", "tags": "0101000011111101111111011001100100101110100001111000001000010100110100101212211221211221122211122111212111112212111122111222121212212212221212221111111111111111111111", "positions_angstrom": [[3.743, 9.258, 7.114], [9.841, 6.383, 11.542], [0.996, 9.025, 6.272], [2.796, 3.417, 9.982], [5.669, 6.847, 7.28], [3.729, 0.395, 7.327], [1.188, 6.043, 5.953], [9.689, 3.949, 5.721], [5.405, 9.605, 13.07], [7.884, 9.137, 12.254], [9.444, 1.866, 12.814], [8.712, 1.23, 9.181], [0.72, 7.587, 9.879], [1.551, 4.199, 10.722], [6.398, 7.084, 8.705], [6.42, 9.742, 10.066], [5.418, 3.097, 10.799], [5.818, 6.354, 10.058], [0.346, 4.471, 9.656], [8.976, 10.445, 10.11], [4.656, 5.232, 9.686], [9.968, 4.273, 13.868], [3.985, 4.706, 6.074], [3.624, 2.806, 13.538], [6.218, 4.254, 11.688], [5.349, 4.508, 5.148], [6.988, 3.467, 6.982], [0.945, 3.174, 11.823], [2.861, 8.481, 12.071], [10.188, 5.199, 8.387], [9.614, 4.097, 7.349], [7.558, 10.243, 14.61], [8.946, 6.193, 8.671], [3.477, 3.138, 6.313], [0.472, 9.034, 12.384], [4.702, 2.614, 8.394], [8.141, 2.162, 11.93], [7.856, 9.383, 10.638], [4.361, 3.639, 9.648], [4.295, 1.884, 7.01], [0.063, 2.998, 13.171], [2.595, 9.152, 5.964], [4.532, 5.652, 7.324], [8.241, 4.316, 5.016], [0.747, 9.041, 7.883], [8.531, 2.378, 10.348], [1.798, 9.724, 11.873], [8.409, 8.028, 10.059], [5.288, 6.743, 14.598], [8.18, 1.117, 5.978], [0.695, 7.567, 5.606], [9.844, 1.242, 7.987], [0.072, 10.287, 5.784], [0.232, 5.026, 5.135], [1.824, 9.965, 10.243], [2.716, 5.594, 5.549], [6.854, 4.629, 5.83], [5.634, 1.477, 6.197], [7.288, 1.22, 8.388], [6.606, 8.492, 16.636], [9.772, 1.103, 6.336], [6.965, 10.106, 13.165], [5.046, 8.304, 6.777], [3.22, 8.6, 8.507], [6.939, 5.371, 10.737], [9.607, 7.02, 10.064], [6.85, 6.189, 6.34], [1.666, 8.752, 9.158], [0.929, 5.877, 7.564], [10.278, 2.436, 5.537], [2.633, 1.586, 13.822], [7.044, 1.832, 6.892], [2.947, 1.039, 15.323], [3.022, 3.067, 21.841], [5.39, 2.539, 16.935], [1.773, 6.559, 23.427], [5.876, 4.813, 23.851], [3.44, 9.674, 18.179], [5.008, 10.094, 19.371], [0.627, 4.81, 23.854], [1.774, 3.061, 23.427], [4.14, 1.278, 20.177], [8.272, 3.06, 21.841], [9.574, 1.215, 20.209], [5.545, 0.464, 17.53], [9.685, 8.309, 22.323], [7.024, 3.061, 23.428], [7.661, 5.637, 16.209], [3.25, 2.968, 19.571], [0.629, 8.31, 23.847], [4.436, 8.313, 22.323], [5.551, 10.063, 22.038], [1.306, 2.786, 19.218], [3.669, 6.652, 19.216], [2.045, 5.538, 11.412], [0.629, 1.312, 23.85], [8.27, 6.564, 21.84], [0.931, 8.491, 17.141], [6.9, 4.861, 20.465], [2.302, 9.907, 16.671], [3.07, 4.815, 23.799], [7.244, 6.694, 19.899], [0.299, 6.558, 22.038], [5.202, 4.979, 12.67], [6.774, 0.949, 19.942], [8.854, 6.188, 18.814], [8.307, 10.101, 19.776], [9.563, 8.446, 20.076], [0.301, 3.062, 22.037], [3.02, 10.06, 21.839], [3.578, 6.656, 17.143], [9.686, 4.809, 22.324], [3.331, 2.682, 17.508], [8.809, 0.161, 17.86], [7.257, 10.486, 16.551], [1.132, 2.243, 14.215], [8.321, 1.315, 23.799], [1.772, 10.06, 23.424], [0.112, 7.412, 18.595], [5.755, 6.428, 18.594], [4.358, 8.269, 20.195], [9.686, 1.312, 22.323], [5.878, 1.311, 23.852], [7.022, 6.562, 23.426], [7.172, 2.984, 19.965], [3.071, 8.311, 23.798], [10.218, 1.886, 18.419], [3.07, 1.313, 23.792], [6.799, 8.789, 19.582], [8.318, 4.812, 23.796], [4.436, 4.813, 22.324], [8.656, 3.327, 18.667], [8.321, 8.312, 23.799], [8.27, 10.063, 21.842], [1.752, 2.786, 16.27], [5.55, 3.062, 22.039], [3.021, 6.562, 21.84], [5.879, 8.314, 23.85], [3.864, 4.816, 20.062], [0.297, 10.06, 22.037], [6.993, 1.024, 12.258], [4.438, 1.311, 22.322], [7.024, 10.062, 23.428], [5.55, 6.564, 22.036], [0.212, 6.028, 17.021], [1.181, 7.041, 12.494], [1.683, 6.756, 19.369], [5.137, 4.259, 15.86], [10.389, 3.258, 16.799], [2.701, 8.594, 15.228], [8.687, 6.05, 13.678], [5.876, 6.705, 16.547], [2.908, 6.442, 13.756], [7.445, 3.533, 12.448], [4.876, 0.419, 10.873], [9.11, 4.836, 17.236], [1.014, 0.956, 17.14], [0.345, 6.852, 14.281], [5.617, 3.182, 18.726], [4.531, 7.68, 13.013], [5.284, 7.354, 11.193], [2.291, 4.595, 15.536], [2.415, 0.539, 12.613], [7.121, 1.975, 16.22], [4.023, 4.702, 14.318], [1.856, 6.821, 15.772]]}, "run_times": ["melt and quench of 2 cells with the learned potential PET-MAD, 64 runs (166 atoms): 2,293 to 5,320 s each on 4 vCPUs (AMD EPYC, Intel Xeon).", "r²SCAN relaxation, 128 runs (166 atoms): 128 to 1,080 s each on 16 vCPUs (AMD EPYC, Intel Xeon).", "HSE06 single point, 4 runs (166 atoms): 468 to 737 s each on 16 vCPUs (AMD EPYC, Intel Xeon)."]}